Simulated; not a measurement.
{"formula": "TaB2", "space_group": "P6/mmm", "property": "relaxed structure and ground state", "method": {"name": "RPBE", "program": "dft", "in_general": "The crystal is relaxed with density functional theory in a plane-wave PAW code, using RPBE, a GGA functional, with spin. DFT starts from a learned potential's guess (PET-MAD or PET-OMat) where that lies near the starting structure, and from the starting structure too where the guess goes far. A few collinear magnetic orders are tried wherever a moment survives, and the relaxation keeps the starting symmetry unless such an order lowers it. All this is at 0 K, for perfectly ordered crystals, without zero-point energy, spin–orbit coupling, a Hubbard U or long-range dispersion forces."}, "values": {"volume_Å3_per_atom": 9.35, "density_g_per_cm3": 11.99, "formation_energy_eV_per_atom": -0.634, "band_gap_eV": 0.0, "magnetic_order": "none"}, "structure": {"cell": {"a": 3.115, "c": 3.34}, "sites": [["Ta", "1a", 0, 0, 0], ["B", "2d", "1/3", "2/3", 0.5]], "relaxed_in": "RPBE", "starting_structure": "a measured one from the Crystallography Open Database", "before_relaxation": {"space_group": "P6/mmm", "cell": {"a": 3.098, "c": 3.24}, "sites": [["Ta", "1a", 0, 0, 0], ["B", "2d", "1/3", "2/3", 0.5]]}}, "measured": ["Measured at an unlisted temperature: a = 3.098 Å and c = 3.240 Å (Rieger et al., Monatshefte für Chemie - Chemical Monthly, 1965; COD 1510838). The relaxed volume is 4.2% larger."], "notes_on_the_results": {"notes": ["Relaxed TaB₂: space group P6/mmm, 3 atoms in the primitive cell, 9.35 Å³ per atom, 11.99 g/cm³", "Neighbours: Ta has 12 B at 2.45 Å and 8 Ta (6 at 3.11 and 2 at 3.34 Å). B has 3 B at 1.80 Å and 6 Ta at 2.45 Å.", "Formation energy: −0.634 eV per atom, from bcc Ta (space group Im-3m) and α-rhombohedral B (space group R-3m).", "Magnetism: no moments. No lower state came from starting with parallel spins.", "Band gap (RPBE): none, so it is a metal. The density of states at the Fermi level, averaged over about 0.1 eV, is 0.34 per eV per atom."]}, "run_times": {"this_calculation": ["RPBE single point, 4 runs (3 atoms): from 1 s (448 k-points, spin-polarised) to 2 s (11×11×11 k-mesh, spin-polarised, light settings) on 4 vCPUs (Intel Xeon), summing to 5 s.", "RPBE relaxation, 2 runs (3 atoms, 5 steps): 3 s (1,584 k-points) and 11 s (8,820 k-points) on 4 vCPUs (Intel Xeon).", "RPBE single point with band energies (3 atoms, 2,028 k-points, bands at 540 k-points): 2 s on 4 vCPUs (Intel Xeon).", "Together these used 84 vCPU-seconds."]}}